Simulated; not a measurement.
{"formula": "Rb2TeBr6", "space_group": "Fm-3m", "property": "relaxed structure and ground state", "method": {"name": "r²SCAN", "program": "dft", "spin_orbit_shift_from": {"band gap": "r²SCAN+SOC", "formation energy": "r²SCAN+SOC"}, "in_general": "The crystal is relaxed with density functional theory in a plane-wave PAW code, using r²SCAN, a meta-GGA functional, with spin. DFT starts from a learned potential's guess (PET-MAD or PET-OMat) where that lies near the starting structure, and from the starting structure too where the guess goes far. A few collinear magnetic orders are tried wherever a moment survives, and the relaxation keeps the starting symmetry unless such an order lowers it. All this is at 0 K, for perfectly ordered crystals, without zero-point energy, spin–orbit coupling, a Hubbard U or long-range dispersion forces."}, "structure": {"cell": {"a": 10.874}, "sites": [["Rb", "8c", 0.25, 0.25, 0.25], ["Te", "4a", 0, 0, 0], ["Br", "24e", 0.2497, 0, 0]], "relaxed_in": "r²SCAN", "starting_structure": "a calculated one from the Materials Project", "before_relaxation": {"space_group": "Fm-3m", "cell": {"a": 11.128}, "sites": [["Rb", "8c", 0.25, 0.25, 0.25], ["Te", "4a", 0, 0, 0], ["Br", "24e", 0.2457, 0, 0]]}}, "values": {"volume_Å3_per_atom": 35.71, "density_g_per_cm3": 4.02, "formation_energy_eV_per_atom": -1.188, "cohesive_energy_eV_per_atom": 2.49, "band_gap_eV": 2.14, "least_direct_gap_eV": 2.41, "formation_energy_with_spin_orbit_eV_per_atom": -1.18, "band_gap_with_spin_orbit_eV": 2.05, "magnetic_order": "none"}, "notes_on_the_results": {"notes": ["Relaxed Rb₂TeBr₆: space group Fm-3m, 9 atoms in the primitive cell, 35.71 Å³ per atom, 4.02 g/cm³", "Neighbours: Rb has 12 Br at 3.84 Å [RbBr₁₂ cuboctahedron]. Te has 6 Br at 2.71 Å [TeBr₆ octahedron]. Br has 1 Te at 2.71 Å and 4 Rb at 3.84 Å.", "Formation energy: −1.188 eV per atom, from bcc Rb (space group Im-3m), trigonal Te (space group P3_121) and solid Br₂ (space group Cmce).", "Magnetism: no moments survive from a start with parallel spins.", "Band gap (r²SCAN): 2.14 eV, indirect, from W to L. The least direct gap is 2.41 eV, at L.", "Band gap in r²SCAN, with spin–orbit coupling: 2.05 eV, against 2.14 eV without it. With it the least direct gap is 2.30 eV.", "In r²SCAN the coupling raises the formation energy by 0.008 eV per atom, to −1.180."]}, "run_times": {"this_calculation": ["The learned potential PET-MAD, first guess at the structure, which DFT may not use (9 atoms): 13 s on 4 vCPUs (AMD EPYC).", "r²SCAN single point, 2 runs (9 atoms, 3×3×3 k-mesh): 3 s and 5 s (spin-polarised) on 4 vCPUs (AMD EPYC).", "r²SCAN relaxation, 2 runs (9 atoms): 5 s (5×5×5 k-mesh, 2 steps) and 7 s (3×3×3 k-mesh, 5 steps) on 4 vCPUs (AMD EPYC).", "r²SCAN single point with band energies, 2 runs (9 atoms, 3×3×3 k-mesh): 4 s (bands at 13 k-points) and 5 s (bands at 22 k-points) on 4 vCPUs (AMD EPYC).", "r²SCAN+SOC single point with band energies (9 atoms, 3×3×3 k-mesh, bands at 9 k-points): 8 s on 4 vCPUs (AMD EPYC).", "Together these used 3.3 vCPU-minutes."]}}